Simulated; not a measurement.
{"material": "amorphous Sn₀.₆Al₀.₄O₁.₈ on 4H-SiC", "family": "amorphous insulators on GaN and silicon carbide", "design": {"channel": "4H-SiC", "host": "Sn", "guest": "Al", "share": 0.4, "nitrogen": 0}, "what": "one cell of amorphous Sn₀.₆Al₀.₄O₁.₈", "formula": "Al16Sn24O72", "method": "Quenched from the melt with the learned potential PET-MAD, which also gave the vibrations, and relaxed with its cell in r²SCAN (our DFT code). The gap with vibrations is from one snapshot, so its difference from the gap at rest is noisy. A gap is at Γ. It passes over one filled level for every 20 anions, and up to as many empty ones that are spread over fewer than ten atoms. The optical permittivity is from r²SCAN in VASP.", "check_against_measurements": {"summary": "Barriers for holes were compared with 18 photoemission values from three groups, mostly of simple oxides on GaN. A change of insulator within one group's values was 0.63 eV off, against 1.03 eV for predicting no change, but among the metal oxides alone it was hardly better than predicting no change. Barriers for electrons failed the same check (1.6 eV off, no better than no change), and oxynitrides, the interface's own dipole and the other properties are unchecked.", "properties": {"barrier for holes": {"bar": "missed, with an error in a change of 0.63 eV, where 0.5 was allowed and predicting no change gives 1.03", "least_change_taken_as_resolved": "0.65 eV"}}, "failed": {"barrier for electrons": "an error in a change of 1.63 eV, against a bar of 0.50 and 1.60 for predicting no change"}}, "known_limit": "Against 12 measured cases on GaN and SiC, ten of this method's conduction edges were within about 0.8 eV, as often high as low. MgO's was about 3 eV too low, and that of an oxide of Al and Ti 1.5 eV too high. So a change in the barrier for electrons between insulators was no better than predicting none.", "caveats": ["By our own rule, a cell is partly crystallised if its cations' strongest Bragg peak is over half a perfect crystal's. Glassy ones have 0.15 to 0.4 of it, and some lie between.", "The hybrid's gaps of these glasses can miss those of real films by about 2 eV either way. Silica's is 9.9 eV against a measured 8.9 (Afanas'ev and Stesmans, 2000), and MgO's barriers on GaN are 2.3 eV for holes and 0.1 for electrons, against a measured 1.2 and 2.8 (Supardan and colleagues, 2019)."], "quench_ps": 13.8, "partly_crystallised": false, "density_g_cm3": 5.285, "optical_permittivity_zz": 3.657, "gap_ev": {"r2scan": 2.08, "hse06": 3.135, "dielectric_dependent_pbe0": 4.105, "dielectric_dependent_pbe0_with_vibrations": 3.853}, "cations": {"Al": {"anions_around": 4.688, "median_bond_angstrom": 1.821}, "Sn": {"anions_around": 5.625, "median_bond_angstrom": 2.053}}, "largest_force_left_ev_angstrom": 0.033, "structure_from_learned_potential": {"lattice_angstrom": [[11.176, 0.0, 0.0], [0.0, 11.176, 0.0], [0.0, 0.0, 11.176]], "sites_fractional": [["O", 0.7347, 0.3836, 0.6145], ["Al", 0.3612, 0.7853, 0.7838], ["Al", 0.9334, 0.1084, 0.7863], ["Al", 0.5181, 0.6775, 0.6075], ["Sn", 0.0626, 0.6401, 0.8266], ["O", 0.3117, 0.4071, 0.489], ["O", 0.8907, 0.4656, 0.1476], ["O", 0.0971, 0.504, 0.2171], ["Sn", 0.7358, 0.9745, 0.4703], ["O", 0.6784, 0.3451, 0.1656], ["O", 0.272, 0.9222, 0.7096], ["Sn", 0.4799, 0.5583, 0.3061], ["Al", 0.2263, 0.2253, 0.0229], ["O", 0.0024, 0.9973, 0.2543], ["O", 0.1993, 0.2951, 0.3294], ["O", 0.666, 0.6541, 0.5375], ["O", 0.0606, 0.7311, 0.2524], ["O", 0.4901, 0.544, 0.1201], ["O", 0.0716, 0.0481, 0.7412], ["Al", 0.1924, 0.4519, 0.3435], ["Sn", 0.4738, 0.7119, 0.0523], ["Sn", 0.1051, 0.8818, 0.6678], ["Al", 0.1427, 0.3804, 0.8044], ["Al", 0.3058, 0.3713, 0.639], ["O", 0.1431, 0.5523, 0.4543], ["O", 0.9795, 0.797, 0.7667], ["Sn", 0.859, 0.4745, 0.9683], ["O", 0.9384, 0.2382, 0.2438], ["O", 0.2042, 0.7413, 0.8454], ["Al", 0.9604, 0.5957, 0.2353], ["O", 0.2324, 0.0674, 0.3337], ["Sn", 0.3628, 0.2473, 0.4135], ["O", 0.3003, 0.5567, 0.2921], ["O", 0.3404, 0.1146, 0.0331], ["O", 0.3557, 0.6737, 0.6647], ["O", 0.7961, 0.3089, 0.934], ["Sn", 0.2437, 0.7225, 0.2341], ["O", 0.474, 0.3758, 0.3137], ["Sn", 0.239, 0.1233, 0.7308], ["O", 0.4242, 0.74, 0.2212], ["Sn", 0.4582, 0.4805, 0.8238], ["O", 0.7604, 0.3229, 0.3741], ["Sn", 0.34, 0.029, 0.1961], ["Sn", 0.7281, 0.1321, 0.9326], ["O", 0.6527, 0.572, 0.3003], ["O", 0.6811, 0.077, 0.3237], ["O", 0.2427, 0.8827, 0.1429], ["O", 0.175, 0.2891, 0.6701], ["Sn", 0.9868, 0.003, 0.0698], ["Sn", 0.0878, 0.1626, 0.2794], ["O", 0.3435, 0.1576, 0.579], ["O", 0.7973, 0.0258, 0.7957], ["O", 0.7639, 0.8651, 0.6194], ["O", 0.2532, 0.3675, 0.074], ["O", 0.5385, 0.2333, 0.4849], ["Sn", 0.7875, 0.739, 0.0234], ["O", 0.654, 0.8554, 0.3415], ["O", 0.9034, 0.5885, 0.3894], ["O", 0.109, 0.7111, 0.6022], ["O", 0.4336, 0.6536, 0.89], ["O", 0.0816, 0.4739, 0.936], ["O", 0.2278, 0.802, 0.3971], ["O", 0.8534, 0.0997, 0.5139], ["O", 0.2226, 0.6578, 0.0629], ["O", 0.4396, 0.6488, 0.464], ["O", 0.6507, 0.2193, 0.7826], ["O", 0.445, 0.1517, 0.2814], ["Al", 0.8386, 0.7632, 0.7099], ["Sn", 0.7515, 0.6977, 0.3706], ["Sn", 0.6581, 0.9577, 0.1792], ["O", 0.5127, 0.8107, 0.7098], ["O", 0.4864, 0.9672, 0.1165], ["O", 0.5686, 0.5575, 0.7047], ["O", 0.4051, 0.1037, 0.8038], ["O", 0.8392, 0.6961, 0.1943], ["O", 0.0729, 0.8847, 0.9791], ["Al", 0.4381, 0.0183, 0.9477], ["Sn", 0.6066, 0.2471, 0.3112], ["Sn", 0.6498, 0.9196, 0.7516], ["Sn", 0.0385, 0.8642, 0.372], ["O", 0.7919, 0.4859, 0.7988], ["O", 0.6046, 0.027, 0.6073], ["O", 0.3664, 0.868, 0.9345], ["O", 0.5897, 0.0012, 0.9006], ["O", 0.0547, 0.4984, 0.717], ["O", 0.2817, 0.4639, 0.7752], ["O", 0.9856, 0.3739, 0.4937], ["O", 0.9337, 0.6446, 0.9573], ["O", 0.1746, 0.2355, 0.8768], ["O", 0.8662, 0.8385, 0.4164], ["Al", 0.8288, 0.3458, 0.2304], ["Al", 0.7201, 0.5395, 0.6517], ["Al", 0.6065, 0.4513, 0.0685], ["Sn", 0.8478, 0.273, 0.5273], ["O", 0.7089, 0.5646, 0.0154], ["O", 0.5395, 0.3874, 0.9434], ["O", 0.823, 0.9149, 0.0796], ["O", 0.4484, 0.3401, 0.6986], ["O", 0.7444, 0.7752, 0.8389], ["O", 0.0677, 0.9588, 0.5147], ["Al", 0.7675, 0.3305, 0.7703], ["Al", 0.2129, 0.8179, 0.9917], ["O", 0.862, 0.6254, 0.6382], ["O", 0.8959, 0.2458, 0.7165], ["Al", 0.1719, 0.4972, 0.0746], ["Sn", 0.265, 0.6701, 0.5144], ["Sn", 0.5175, 0.1777, 0.6598], ["Sn", 0.9921, 0.5429, 0.5464], ["O", 0.9246, 0.1179, 0.9489], ["O", 0.6864, 0.1177, 0.0997], ["O", 0.123, 0.1338, 0.1052], ["O", 0.6275, 0.7961, 0.0777]]}, "structure_after_r2scan": {"lattice_angstrom": [[11.404, -0.034, -0.207], [-0.034, 11.016, 0.16], [-0.207, 0.16, 11.092]], "sites_fractional": [["O", 0.7323, 0.3821, 0.6117], ["Al", 0.3624, 0.7872, 0.7822], ["Al", 0.9342, 0.105, 0.7881], ["Al", 0.5158, 0.6831, 0.6038], ["Sn", 0.0625, 0.6401, 0.8483], ["O", 0.3171, 0.4046, 0.4789], ["O", 0.8874, 0.4568, 0.1514], ["O", 0.0959, 0.5001, 0.2188], ["Sn", 0.7368, 0.974, 0.4707], ["O", 0.6757, 0.3425, 0.1677], ["O", 0.2681, 0.9306, 0.7085], ["Sn", 0.4744, 0.5645, 0.3074], ["Al", 0.2266, 0.2249, 0.0263], ["O", 0.016, 0.9846, 0.2546], ["O", 0.1909, 0.2916, 0.3375], ["O", 0.66, 0.6559, 0.5331], ["O", 0.0617, 0.7261, 0.2586], ["O", 0.482, 0.5484, 0.1199], ["O", 0.0704, 0.0491, 0.7441], ["Al", 0.1945, 0.45, 0.3519], ["Sn", 0.4715, 0.7196, 0.0502], ["Sn", 0.1031, 0.8866, 0.6651], ["Al", 0.1536, 0.3892, 0.7994], ["Al", 0.3118, 0.3632, 0.6306], ["O", 0.1461, 0.544, 0.4664], ["O", 0.9827, 0.7886, 0.7582], ["Sn", 0.8366, 0.4714, 0.9746], ["O", 0.9373, 0.2255, 0.2583], ["O", 0.2021, 0.7475, 0.8371], ["Al", 0.9613, 0.59, 0.2362], ["O", 0.2492, 0.0731, 0.3318], ["Sn", 0.3598, 0.2405, 0.4048], ["O", 0.2948, 0.5607, 0.292], ["O", 0.3378, 0.1123, 0.0285], ["O", 0.3498, 0.6844, 0.6597], ["O", 0.7993, 0.302, 0.9351], ["Sn", 0.2398, 0.7292, 0.2306], ["O", 0.4728, 0.3807, 0.3097], ["Sn", 0.2382, 0.1264, 0.7325], ["O", 0.4197, 0.7451, 0.2179], ["Sn", 0.4601, 0.4817, 0.8209], ["O", 0.7613, 0.3197, 0.3763], ["Sn", 0.3474, 0.0285, 0.1943], ["Sn", 0.7351, 0.1232, 0.9321], ["O", 0.6448, 0.577, 0.2972], ["O", 0.6771, 0.0796, 0.3261], ["O", 0.2439, 0.8898, 0.1345], ["O", 0.1761, 0.2939, 0.6661], ["Sn", 0.9933, 0.9927, 0.0707], ["Sn", 0.0906, 0.1535, 0.2826], ["O", 0.3396, 0.1691, 0.5813], ["O", 0.7992, 0.0207, 0.7968], ["O", 0.7594, 0.8619, 0.6199], ["O", 0.2569, 0.362, 0.0897], ["O", 0.5321, 0.2314, 0.4844], ["Sn", 0.7846, 0.7395, 0.0251], ["O", 0.6574, 0.8538, 0.3381], ["O", 0.9044, 0.5867, 0.3897], ["O", 0.0919, 0.7331, 0.5597], ["O", 0.4321, 0.6558, 0.8867], ["O", 0.1069, 0.4789, 0.9363], ["O", 0.2354, 0.8117, 0.3904], ["O", 0.8502, 0.0964, 0.5282], ["O", 0.2198, 0.6612, 0.0611], ["O", 0.4347, 0.6511, 0.4637], ["O", 0.6524, 0.2166, 0.7838], ["O", 0.449, 0.1564, 0.2735], ["Al", 0.8389, 0.7575, 0.7095], ["Sn", 0.7534, 0.6944, 0.3694], ["Sn", 0.6605, 0.9581, 0.1793], ["O", 0.5116, 0.8129, 0.7082], ["O", 0.4907, 0.9713, 0.1146], ["O", 0.5663, 0.5608, 0.7025], ["O", 0.4064, 0.105, 0.8039], ["O", 0.8399, 0.6918, 0.1949], ["O", 0.0711, 0.8742, 0.976], ["Al", 0.4433, 0.0219, 0.9481], ["Sn", 0.6028, 0.2528, 0.3174], ["Sn", 0.6512, 0.9172, 0.7515], ["Sn", 0.0396, 0.8511, 0.3866], ["O", 0.779, 0.4859, 0.8005], ["O", 0.6037, 0.0285, 0.6072], ["O", 0.3693, 0.8678, 0.9342], ["O", 0.5915, 0.9973, 0.8996], ["O", 0.0608, 0.513, 0.7203], ["O", 0.2906, 0.464, 0.7628], ["O", 0.9838, 0.3751, 0.5042], ["O", 0.9272, 0.6339, 0.9633], ["O", 0.1814, 0.2409, 0.876], ["O", 0.8669, 0.8379, 0.4196], ["Al", 0.8276, 0.3319, 0.2327], ["Al", 0.7134, 0.5389, 0.6471], ["Al", 0.5957, 0.4537, 0.0778], ["Sn", 0.8492, 0.2729, 0.5324], ["O", 0.6979, 0.5663, 0.0196], ["O", 0.5359, 0.3873, 0.949], ["O", 0.8266, 0.9141, 0.0769], ["O", 0.4541, 0.3414, 0.697], ["O", 0.7494, 0.7712, 0.8392], ["O", 0.0738, 0.9744, 0.5081], ["Al", 0.7664, 0.3282, 0.7691], ["Al", 0.2156, 0.8217, 0.9848], ["O", 0.8561, 0.6211, 0.6341], ["O", 0.8939, 0.2468, 0.7212], ["Al", 0.179, 0.4944, 0.0836], ["Sn", 0.2621, 0.6736, 0.5081], ["Sn", 0.5171, 0.177, 0.6615], ["Sn", 0.9921, 0.547, 0.5499], ["O", 0.9296, 0.1129, 0.9498], ["O", 0.6953, 0.1164, 0.0989], ["O", 0.1225, 0.1333, 0.1065], ["O", 0.6278, 0.7976, 0.0759]]}, "run_times": ["r²SCAN and HSE06 on the channel's crystal in our DFT code (8 atoms): 8 s on 16 vCPUs (Intel Xeon).", "melt, quench and vibrations of the glass with PET-MAD, 6 runs (112 atoms): 1,920 to 2,768 s each on 4 vCPUs (AMD EPYC).", "r²SCAN relaxation of the glass in our DFT code, 6 runs (112 atoms): 139 to 294 s each on 16 vCPUs (AMD EPYC, Intel Xeon).", "levels of the glass in our DFT code, once with HSE06 and twice with dielectric-dependent PBE0, 6 runs (112 atoms): 239 to 422 s each on 16 vCPUs (AMD EPYC, Intel Xeon).", "melt and quench of the insulator on the channel with PET-MAD, 10 runs (292 atoms): 765 to 1,965 s each on 16 vCPUs (AMD EPYC, Intel Xeon).", "r²SCAN relaxation of the stack in our DFT code, 10 runs (388 atoms): 215 to 1,196 s each on 16 vCPUs (AMD EPYC, Intel Xeon)."]}